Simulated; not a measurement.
{"step": "Al(C2H5)2(acac)* → Al(C2H5)(acac)* + C2H5*", "abbreviations": {"acac": "acetylacetonate, C5H7O2"}, "face": "NiAl(110)", "about": "Part of a network of reactions for the thermal atomic layer deposition of NiAl on itself. The slab was cut from the crystal at rev-vdW-DF2's lattice (a = 2.881 Å), and is 6.2 Å thick, with its lowest 50% of atoms held and Al and Ni outermost. In rev-vdW-DF2 it had the lowest surface energy of 8 endings of 5 low-index faces that aren't polar, each in its smallest cell, at chemical potentials midway between those of the film's equilibria with its two neighbouring solids. In rev-vdW-DF2's tests of this slab with Cl, CO and an adatom, a finer k-mesh than the energies' moved an energy of adsorption by up to 0.02 eV (1.2%), a wider cell (where the site was the same) by 0.01 eV (1.1%), and more held layers by 0.04 eV (2.9%), where the percentages are of those energies' mean size.", "method": "Plane-wave PAW DFT in our DFT code. rev-vdW-DF2 made the structures and vibrations, from starts that learned potentials proposed, and r²SCAN+rVV10, optB88-vdW and RPBE are single points on those structures. optB88-vdW is close kin to rev-vdW-DF2, so their agreement shows little, and RPBE has no dispersion, so it binds large fragments too weakly. A star marks what is adsorbed. Each fragment is alone in its cell on a clean face, where a film that grows is crowded and rough. Energies are electronic, with no zero-point energy unless they say so. The slab is Al56Ni56, with its lowest 56 atoms held, in a cell of 1.64 nm² by 25 Å, with a dipole correction. Its k-mesh is 2×2 shifted for structures and 3×3 for energies, which are extrapolated from a Gaussian smearing of 0.2 eV. Each energy had a search for lower electronic states. rev-vdW-DF2's also tested for a magnet, and the other methods have spin only where it found one. Wavenumbers are with the slab held still, so by the reduced mass the stretch of a bond to one of its atoms is too low, by up to about half where that atom is much the lighter. Reactants and products are each at their lowest found, and apart, from runs that aren't among those timed here. Free molecules and solids were relaxed in rev-vdW-DF2 too, in cells and meshes of their own, and each method has one cutoff for them and the slab. Atoms count as bonded within 1.22 times the sum of their covalent radii plus 0.1 Å, and hollows of different stacking aren't told apart.", "search": "The learned potential PET-MAD began 18 scans and 40 guesses with the bonds half made, and refined the lowest, which it also tried at 24 other places. Another learned potential climbed from 32 copies of the lowest tops. DFT tried 3 of the lowest paths, and a lower one may exist. Moves between sites and conformers are taken to be faster than the step. One calculator jumped between all these structures, which is the likely cause of any warning on its trajectory's energy.", "known_errors": ["Against 15 barriers of small molecules on Ru, Rh, Ir and NiAl, derived from measurements (three are those of functionals that match molecular beams, one of them RPBE), the mean absolute error was 0.41 eV (46% of the mean size) in rev-vdW-DF2, 0.50 (55%) in r²SCAN+rVV10, 0.35 (39%) in optB88-vdW and 0.16 (18%) in RPBE. On average rev-vdW-DF2 put the 7 from the gas 0.56 eV (77%) too low, the 5 splittings on the surface 0.29 eV (31%) too low and the 3 recombinations 0.28 eV (22%) too high. In rev-vdW-DF2, 29 differences between them of over 0.2 eV (0.87 on average) were 58% off, and 86% had the right sign. So rev-vdW-DF2 missed our pass mark (0.2 eV and 25%, with differences under 50% off and 85% right in sign). RPBE met it. Trends between faces are barely tested. No measured case had a halogen, a precursor or a large ligand, or was on Mo or a silicide.", "In all 26 whole reactions that were checked against tabulated enthalpies (of metal halides, carbonyls and RuO₄), all four methods put the way from the gaseous precursor to the film too far uphill, by a mean 1.6 to 1.9 eV a molecule (47% to 57% of the mean size). Their spread doesn't show this error, and how it's shared among the steps is unknown.", "A random 162 steps were searched again on PET-MAD alone, about three times as hard and from another seed. In rev-vdW-DF2 its top was over 0.1 eV lower (about 14% of a typical barrier) in 24, and that much higher in 11. Only 10 of the lower ones were converged saddles that lead to the products, and those were at most 0.5 eV lower.", "As a test of the program alone, VASP made r²SCAN+rVV10 single points on the same structures for 1099 steps of smaller fragments without spin. Its barriers differed from our DFT code's by a mean 0.004 eV (0.6% of their mean size), and by at most 0.03."], "outcome": "The top is a saddle that was converged on DFT's forces, with a negative curvature along its mode. DFT relaxations from its two sides gave the structures before and after it. Those could stop at 0.05 eV/Å, so either may be a shelf and no true minimum.", "top_above_the_reactants_eV": {"rev-vdW-DF2": 0.8, "r²SCAN+rVV10": 0.73, "optB88-vdW": 0.9, "RPBE": 1.03, "range": "0.30 eV, 35% of their mean size (0.17 eV without RPBE)"}, "top_above_the_free_molecule_eV": {"rev-vdW-DF2": -0.27, "r²SCAN+rVV10": -0.6, "optB88-vdW": -0.23, "RPBE": 2.35, "range": "2.95 eV, 342% of their mean size (0.37 eV without RPBE)", "signs": "differ, but only by RPBE's"}, "reaction_energy_eV": {"rev-vdW-DF2": -0.08, "r²SCAN+rVV10": 0.07, "optB88-vdW": -0.12, "RPBE": -1.02, "range": "1.09 eV, 338% of their mean size (0.19 eV without RPBE)", "signs": "differ"}, "rates": {"about": "By transition-state theory, at kT/h over the highest in free energy of the top and the two sides, with no tunnelling, diffusion or count of equivalent paths. Where two fragments meet, a constant is per site, and is to be multiplied by both coverages. The adsorbate's atoms vibrate harmonically on a rigid slab, with imaginary modes and those under 50 cm⁻¹ raised to that, which understates the entropy of what is loosely bound.", "°C": [200, 300, 400], "forward": {"rev-vdW-DF2_zero_point_change_to_the_top_eV": -0.02, "rev-vdW-DF2_prefactor_over_the_top_at_300_°C_per_s": "6.0e+11", "log10_rate_constant_per_s": {"rev-vdW-DF2": [3.5, 4.9, 6.0], "r²SCAN+rVV10": [4.1, 5.5, 6.4], "optB88-vdW": [2.3, 4.0, 5.2], "RPBE": [0.9, 2.8, 4.2], "range": [3.2, 2.7, 2.2], "range_without_RPBE": [1.8, 1.5, 1.2]}}, "backward": {"rev-vdW-DF2_zero_point_change_to_the_top_eV": -0.02, "rev-vdW-DF2_prefactor_over_the_top_at_300_°C_per_s": "6.3e+08", "log10_rate_constant_per_s": {"rev-vdW-DF2": [-0.3, 1.2, 2.3], "r²SCAN+rVV10": [2.0, 3.1, 3.9], "optB88-vdW": [-1.8, 0.0, 1.2], "RPBE": [-12.7, -9.1, -6.5], "range": [14.7, 12.2, 10.4], "range_without_RPBE": [3.8, 3.1, 2.7]}}, "from_the_gas": {"about": "Of an ideal gas that is trapped at every collision, and then either leaves or takes this step, on 15 sites a nm².", "collisions_per_site_and_s_at_10_Pa": [5900.0, 5400.0, 5000.0], "log10_chance_per_collision": {"rev-vdW-DF2": [-6.2, -6.7, -7.0], "r²SCAN+rVV10": [-2.6, -3.8, -4.5], "optB88-vdW": [-6.6, -7.0, -7.3], "RPBE": [-34.1, -29.7, -26.6], "range": [31.5, 25.9, 22.1], "range_without_RPBE": [4.0, 3.2, 2.8]}}}, "in_rev-vdW-DF2": {"apart": {"Al(C2H5)2(acac)*": "C to 1 Ni (×2); O to 1 Al (×2); C to 1 Al and 1 Ni", "Al(C2H5)(acac)*": "Al to 1 Al and 1 Ni", "C2H5*": "C to 1 Al"}, "along_the_path": {"before": {"eV_against_the_top_on_the_structures_mesh": -0.79, "parting_Al1–C2_Å": 1.97, "bonded": "C to 1 Ni (×2); O to 1 Al (×2); C to 1 Al and 1 Ni"}, "top": {"eV_against_the_top_on_the_structures_mesh": 0.0, "parting_Al1–C2_Å": 2.87, "bonded": "Al to 2 Al and 1 Ni; C to 1 Al; C to 1 Ni (×3); O to 1 Al (×2)"}, "after": {"eV_against_the_top_on_the_structures_mesh": -0.69, "parting_Al1–C2_Å": 4.01, "bonded": "Al to 2 Al and 1 Ni; C to 1 Al; C to 1 Ni (×2); O to 1 Al (×2); C to 1 Al and 1 Ni"}}, "at_the_top": {"bonds_to_the_slab_Å": {"Al1–Ni(s)": [2.48], "Al1–Al(s)": [2.72, 3.03], "C2–Al(s)": [2.15], "C20–Ni(s)": [2.08], "O21–Al(s)": [1.94], "C22–Ni(s)": [2.12], "C24–Ni(s)": [2.06], "O29–Al(s)": [1.86]}, "own_bonds_Å": {"C2–C5": 1.53, "Al1–C9": 1.97, "C9–C12": 1.54, "C16–C20": 1.51, "Al1–O21": 1.87, "C20–O21": 1.43, "C20–C22": 1.42, "C22–C24": 1.48, "C24–C25": 1.52, "Al1–O29": 1.84, "C24–O29": 1.46}, "bader_charge_e": -1.29, "bader_charges_e": {"Al1": 2.21, "C2": -0.54, "C5": 0.01, "C9": -0.64, "C12": 0.04, "C16": 0.04, "C20": 0.33, "O21": -1.41, "C22": -0.14, "C24": 0.27, "C25": 0.04, "O29": -1.45}, "work_function_eV": {"clean": 4.87, "with_it": 4.17}, "d_band_centre_of_the_bonded_atoms_when_clean_eV": -1.54, "largest_move_of_a_slab_atom_Å": 0.33, "wavenumbers_cm-1": "85i 60 79 103 106 113 126 134 173 183 187 193 221 226 229 235 249 261 274 289 302 338 343 361 373 429 481 496 507 538 564 585 622 684 770 770 852 886 905 918 928 940 978 989 997 1000 1015 1026 1108 1132 1161 1171 1175 1214 1237 1347 1353 1354 1366 1385 1396 1399 1412 1417 1422 1423 1433 1433 1449 1458 2750 2891 2899 2905 2907 2929 2946 2967 2969 2972 2980 2984 2989 2997 2997 3002 3024", "structure_Å": "Al1 0.00 0.00 2.20; C2 -2.63 1.12 1.98; H3 -3.73 0.95 2.01; H4 -2.31 0.19 2.48; C5 -2.34 2.38 2.81; H6 -1.28 2.67 2.79; H7 -2.63 2.23 3.87; H8 -2.91 3.23 2.42; C9 -0.09 0.31 4.14; H10 0.88 -0.11 4.48; H11 -0.03 1.38 4.39; C12 -1.22 -0.38 4.92; H13 -1.29 -1.45 4.68; H14 -1.08 -0.30 6.01; H15 -2.20 0.06 4.69; C16 0.34 -3.96 2.77; H17 0.19 -3.62 3.81; H18 1.10 -4.75 2.77; H19 -0.61 -4.39 2.41; C20 0.76 -2.78 1.94; O21 -0.30 -1.82 1.88; C22 2.13 -2.41 1.91; H23 2.79 -3.18 2.34; C24 2.78 -1.09 1.77; C25 3.72 -0.75 2.91; H26 4.21 0.22 2.74; H27 4.51 -1.51 3.00; H28 3.17 -0.70 3.86; O29 1.76 -0.06 1.65; Al(s) 1.36 -0.02 -0.16; Al(s) -1.01 -1.90 0.07; Ni(s) -1.08 0.74 0.09; Al(s) -3.39 1.46 0.00; Ni(s) 1.43 -2.94 -0.02; Ni(s) 3.72 -1.13 -0.06"}}, "notes": ["Whatever has over nine atoms other than H is in a wider cell than the rest. Each energy is taken against its own cell's clean slab.", "In RPBE the reactant lies above the free molecule at this structure, so that method's rates here mean little.", "No barrier was sought between the gas and its adsorbed state."], "run_times": ["a search for a fragment's poses with the learned potential PET-MAD (141 atoms): 1,468 s on 16 vCPUs (AMD EPYC).", "a search for a step's saddles with the learned potential PET-MAD, 2 runs (141 atoms): 2,178 to 3,594 s each on 16 vCPUs (AMD EPYC, Intel Xeon).", "rev-vdW-DF2 search for a saddle and its ends in our DFT code, with the learned potential PET-MAD choosing the steps, 3 runs (141 atoms): 1,282 to 5,110 s each on 16 vCPUs (AMD EPYC, Intel Xeon).", "rev-vdW-DF2 relaxation of a slab in our DFT code (112 atoms): 39 s on 16 vCPUs (AMD EPYC).", "rev-vdW-DF2 single point on a slab in our DFT code, with a search for lower electronic states, 3 runs (112 to 141 atoms): 30 to 358 s each on 16 vCPUs (AMD EPYC).", "r²SCAN+rVV10 single point on a slab in our DFT code, with a search for lower electronic states, 2 runs (112 to 141 atoms): 181 to 265 s each on 16 vCPUs (AMD EPYC).", "optB88-vdW single point on a slab in our DFT code, with a search for lower electronic states, 2 runs (112 to 141 atoms): 49 to 82 s each on 16 vCPUs (AMD EPYC).", "RPBE single point on a slab in our DFT code, with a search for lower electronic states, 2 runs (112 to 141 atoms): 39 to 64 s each on 16 vCPUs (AMD EPYC).", "searches for saddles and their ends with a learned potential, and not DFT (141 atoms): 27 s on one shared H100.", "rev-vdW-DF2 relaxation of a held top in our DFT code, with the learned potential PET-MAD choosing the steps (141 atoms): 114 s on 16 vCPUs (AMD EPYC).", "rev-vdW-DF2 force constants of an adsorbate by finite differences in our DFT code, 5 runs (141 atoms): 956 to 2,367 s each on 16 vCPUs (AMD EPYC, Intel Xeon)."]}